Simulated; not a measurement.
{"property": "hyperfine couplings of a paramagnetic defect, as ESR and ENDOR would see them", "host": "3C-SiC", "formula": "SiC", "defect": "O on a site of C next to a vacancy of Si", "symbol": "O_C–v_Si", "charge": 0, "spin_S": "1", "method": "Every coupling is calculated by DFT, and not measured, in the plane-wave PAW program VASP 6.6.1 (a patched build), with the tensors as in Szász, Hornos, Marsman and Gali (Phys. Rev. B 88, 075202). Each is under its method's name: the screened hybrid HSE06; DD-PBE0, an unscreened hybrid with a share of 1/ε∞ = 0.153 of exact exchange (with ε∞ from r²SCAN in our DFT code); the meta-GGA r²SCAN; or the GGA PBEsol. With less exact exchange a trapped carrier tends to spread further. The cell has 216 sites, on r²SCAN's lattice from our DFT code, with the Γ point alone, a cutoff of 400 eV and the PAW files C, O and Si_GW. The starting structure and the spin came from an earlier search over sites, shapes and spins, in r²SCAN and HSE06 in our DFT code. HSE06 relaxed it at that spin, aiming at forces under 0.05 eV/Å. Each method was then made self-consistent at that one structure and spin, from HSE06's orbitals. The contact term includes VASP's perturbative term for the core's polarisation at C and O, which VASP finds with a GGA's potential in every method. It leaves out the frozen core's polarisation at Si. The calculation is scalar-relativistic, with no spin–orbit coupling, and so has no g shift and no orbital term. It has no vibrations either. Nuclear spins, moments and abundances are from EasySpin's table, after Stone (IAEA INDC(NDS)-0658 and 0650).", "lab_check": "For nuclei other than transition-metal guests' own, the method passed its check against 73 measured couplings of 45 centres: HSE06's median error in a coupling's size was 7%, with 65 within 30%. DD-PBE0's was 7%, r²SCAN's 10% and PBEsol's 19%. HSE06's median error in 16 measured quadrupole couplings' sizes was 8%, and 58 of 71 centres had the point group of their source's model. Signs weren't checked, and many of the measured values were read from abstracts or from others' tables. Another 8 measured centres have no finished calculation.", "known_error": "In tests in HSE06 on a few centres, the largest coupling of the atom with the most spin changed by up to 7% in a cell twice as large (5 centres, in SiC, AlN, Si₃N₄ and HfO₂), by up to 3% with a higher cutoff and finer grids (9 centres), and by under 1% when relaxed further (10). In the first two of those tests, weaker couplings changed by up to 11% and 6%. All of those were at the Γ point. For five more centres in smaller cells of InGaZnO₄, In₂O₃ and ZnO, three of them at a mean-value point, the higher cutoff and finer grids changed none by over 4%. In narrower gaps the spin reaches further, and the errors are larger: for Se⁺ in Si, in PBEsol, 512 sites on a mesh changed the nearest Si's coupling by about 20%, and a weaker one by over a factor of two. Each PAW file was tested on a few small radicals or free ions, against all-electron X2C in PySCF in the same functional, with the coupling's operator by our own code. Each isotope below has VASP's error in a for the worst test with s-like spin, and for the worst with pure p or d spin, whose a comes from polarisation alone, where there was such a test. Those errors are percentages of the all-electron HSE06 value, and a positive one lies on the side away from zero. With p or d spin, much of r²SCAN's and PBEsol's difference from HSE06 in a is this error in the core's treatment, so b and the atoms' spins compare the functionals more fairly. The field gradients weren't tested in that way. Quadrupole couplings of B, Zn, Ga, Ge and In may be somewhat off. Searching 61 defects again, with three times the random moves, found a lower state at 7 of their 183 stable charges (4%).", "definitions": "Couplings are for H = S·A·I, with the state's whole spin S, and include the sign of the isotope's magnetic moment. The isotropic part a is the contact term. The axial part b is half of the dipolar principal value of largest size, so an axial tensor has a + 2b along its axis and a − b across it. At g = 2, 28.0 MHz splits a line by 1 mT. Vzz is the electric field gradient's principal value of largest size, and η is |Vxx − Vyy|/|Vzz|. In the methods other than HSE06, b and Vzz are from the principal values whose axes lie nearest to HSE06's. An atom's spin is the net spin, in electrons, of all the space that is nearer to it than to any other atom, so a vacancy's is shared among its neighbours. The parts by angular momentum are those within its PAW sphere, which misses much of a diffuse orbital and can take in some of a neighbour's. Places are in Å from the defect's middle. They and the axes are in the Cartesian frame of the primitive cell below. A small v is a vacancy.", "notes": ["Another state, with Sz = 0, was relaxed too, and in HSE06 lies 0.16 eV above this one. That one has opposed spins, and so is a mixture of spin states, whose own energies usually lie further apart.", "No mesh was run in this host to show the one k-point's error. In most centres in 4H-SiC a mesh moves some shell's coupling by over a tenth in PBEsol, so some here are probably as rough."], "structure_in_HSE06": {"in_words": "One O lies 0.31 Å from a 4-fold site of C, with 3 Si at 1.83 Å. A 4-fold site of Si is empty, 2.20 Å from the O.", "atoms_as_element_x_y_z_spin": ["O 0.63 0.63 0.63 0.00", "Si 1.58 -0.63 1.58 0.00", "Si -0.63 1.58 1.58 0.00", "Si 1.58 1.58 -0.63 0.00", "C 0.52 -1.81 -1.81 0.54", "C -1.81 0.52 -1.81 0.54", "C -1.81 -1.81 0.52 0.54"]}, "spin_on_all_atoms_by_element": {"HSE06": {"C": 1.92, "O": 0.0, "Si": 0.08}, "DD-PBE0": {"C": 1.89, "O": 0.0, "Si": 0.1}, "r²SCAN": {"C": 1.93, "O": 0.0, "Si": 0.07}, "PBEsol": {"C": 1.84, "O": 0.0, "Si": 0.15}}, "isotopes": {"¹⁷O": {"I": "5/2", "γ/2π_MHz/T": -5.774, "Q_barn": -0.0256, "natural_abundance_percent": 0.038, "tests_on_radicals": {"with s-like spin": {"all_electron_a_in_HSE06_MHz": -275, "VASP's_error_percent": {"HSE06": 3, "r²SCAN": 15, "PBEsol": 6}}, "with pure p spin": {"all_electron_a_in_HSE06_MHz": -58.8, "VASP's_error_percent": {"HSE06": 5, "PBEsol": 19}}, "VASP's_error_in_b_in_HSE06_percent": 2}}, "¹³C": {"I": "1/2", "γ/2π_MHz/T": 10.708, "natural_abundance_percent": 1.07, "tests_on_radicals": {"with s-like spin": {"all_electron_a_in_HSE06_MHz": 288, "VASP's_error_percent": {"HSE06": 1, "r²SCAN": 9, "PBEsol": 5}}, "with pure p spin": {"all_electron_a_in_HSE06_MHz": 83.2, "VASP's_error_percent": {"HSE06": 5, "r²SCAN": 40, "PBEsol": 19}}, "VASP's_error_in_b_in_HSE06_percent": 3}}, "²⁹Si": {"I": "1/2", "γ/2π_MHz/T": -8.465, "natural_abundance_percent": 4.6832, "tests_on_radicals": {"with s-like spin": {"all_electron_a_in_HSE06_MHz": -416, "VASP's_error_percent": {"HSE06": 1, "r²SCAN": -5, "PBEsol": 2}}, "with pure p spin": {"all_electron_a_in_HSE06_MHz": -145, "VASP's_error_percent": {"HSE06": 3, "r²SCAN": -15, "PBEsol": 8}}, "VASP's_error_in_b_in_HSE06_percent": -1}}}, "about_the_shells": "No symmetry was imposed on the runs. The approximate point group has those of the crystal's operations that keep the nearby atoms within 0.07 Å (0.2 Å in a flexible network, if its bonds match), and the main spins and their couplings within 15%, in HSE06 or on a mesh if one was run. Spins and tensors are averaged over it, since the supercell and its k-point often have less symmetry than the defect. Where they split like nuclei by more than that, the group found is too low. A shell is the nuclei of one element that lie about as far from the defect's middle and whose principal values match within about 5% of the largest, by symmetry or by chance. Its values are their mean, and its place, neighbours and axis are those of one of them. Only the defect's own atoms, those with the most spin and the most strongly coupled are given, and none that lies nearly as close to the defect's image in the next cell. The values are for one frozen structure, whose spin can be gathered on fewer atoms than ESR finds. A real centre that hops or tunnels between like distortions shows their average, and one on another of the host's sites may differ.", "approximate_point_group": "C3v", "shells": [{"nucleus": "¹⁷O", "count": 1, "role": "the defect's own", "place_Å": "0.63 0.63 0.63", "from_the_nearest_atom_with_the_most_spin_Å": 3.46, "neighbours": "3 Si at 1.83 Å", "spin_on_each_atom": {"HSE06": 0.001, "DD-PBE0": 0.002, "r²SCAN": 0.001, "PBEsol": 0.004}, "spin_in_its_sphere_in_HSE06": {"s": -0.001}, "isotropic_a_MHz": {"DD-PBE0": 3.92, "r²SCAN": 4.28}, "core's_part_of_a_in_HSE06_MHz": 0.13, "axial_b_MHz": {"HSE06": 0.07, "DD-PBE0": 0.05, "r²SCAN": 0.06, "PBEsol": 0.06}, "principal_values_in_HSE06_MHz": [4.66, 4.46, 4.46], "axis_of_b_in_HSE06": "0.58 0.58 0.58", "quadrupole_coupling_eQVzz/h_MHz": {"HSE06": 7.14, "DD-PBE0": 7.05, "r²SCAN": 7.0, "PBEsol": 6.78}, "η_in_HSE06": 0.0}, {"nucleus": "¹³C", "count": 3, "role": "the one with the most spin in HSE06", "place_Å": "-1.81 -1.81 0.52", "neighbours": "3 Si at 1.83 Å", "spin_on_each_atom": {"HSE06": 0.536, "DD-PBE0": 0.521, "r²SCAN": 0.532, "PBEsol": 0.483}, "spin_in_its_sphere_in_HSE06": {"s": 0.028, "p": 0.268}, "isotropic_a_MHz": {"DD-PBE0": 63.9, "r²SCAN": 84.5}, "core's_part_of_a_in_HSE06_MHz": -26.4, "axial_b_MHz": {"HSE06": 23.2, "DD-PBE0": 22.7, "r²SCAN": 23.8, "PBEsol": 20.4}, "principal_values_in_HSE06_MHz": [115, 46.1, 45.4], "axis_of_b_in_HSE06": "-0.56 -0.56 0.61"}, {"nucleus": "²⁹Si", "count": 3, "place_Å": "-2.81 -0.65 -2.81", "from_the_nearest_atom_with_the_most_spin_Å": 1.83, "neighbours": "4 C at 1.83 to 1.91 Å", "spin_on_each_atom": {"HSE06": 0.003, "DD-PBE0": 0.004, "r²SCAN": 0.001, "PBEsol": 0.008}, "spin_in_its_sphere_in_HSE06": {"s": -0.003, "p": -0.006, "d": 0.007}, "isotropic_a_MHz": {"DD-PBE0": 11.6, "r²SCAN": 12.5}, "axial_b_MHz": {"HSE06": 0.12, "DD-PBE0": 0.09, "r²SCAN": 0.1, "PBEsol": 0.01}, "principal_values_in_HSE06_MHz": [13.0, 12.7, 12.6], "axis_of_b_in_HSE06": "0.70 -0.14 0.70"}, {"nucleus": "²⁹Si", "count": 6, "place_Å": "-2.80 -0.64 1.51", "from_the_nearest_atom_with_the_most_spin_Å": 1.83, "neighbours": "4 C at 1.83 to 1.91 Å", "spin_on_each_atom": {"HSE06": 0.009, "DD-PBE0": 0.011, "r²SCAN": 0.007, "PBEsol": 0.014}, "spin_in_its_sphere_in_HSE06": {"s": -0.002, "p": -0.004, "d": 0.009}, "isotropic_a_MHz": {"DD-PBE0": 9.93, "r²SCAN": 10.6}, "axial_b_MHz": {"HSE06": -0.5, "DD-PBE0": -0.51, "r²SCAN": -0.48, "PBEsol": -0.47}, "principal_values_in_HSE06_MHz": [11.9, 11.2, 10.1], "axis_of_b_in_HSE06": "-0.34 0.87 0.36"}, {"nucleus": "¹³C", "count": 6, "place_Å": "-3.90 2.64 -1.72", "from_the_nearest_atom_with_the_most_spin_Å": 2.98, "neighbours": "4 Si at 1.88 to 1.91 Å", "spin_on_each_atom": {"HSE06": 0.03, "DD-PBE0": 0.031, "r²SCAN": 0.032, "PBEsol": 0.034}, "spin_in_its_sphere_in_HSE06": {"s": 0.002, "p": 0.017}, "isotropic_a_MHz": {"DD-PBE0": 6.35, "r²SCAN": 7.56}, "core's_part_of_a_in_HSE06_MHz": -1.65, "axial_b_MHz": {"HSE06": 1.71, "DD-PBE0": 1.75, "r²SCAN": 1.81, "PBEsol": 1.85}, "principal_values_in_HSE06_MHz": [9.96, 4.86, 4.82], "axis_of_b_in_HSE06": "-0.67 0.68 -0.28"}, {"nucleus": "¹³C", "count": 3, "place_Å": "0.45 -3.91 -3.91", "from_the_nearest_atom_with_the_most_spin_Å": 2.98, "neighbours": "4 Si at 1.88 to 1.91 Å", "spin_on_each_atom": {"HSE06": 0.024, "DD-PBE0": 0.025, "r²SCAN": 0.026, "PBEsol": 0.028}, "spin_in_its_sphere_in_HSE06": {"s": 0.002, "p": 0.013}, "isotropic_a_MHz": {"DD-PBE0": 5.43, "r²SCAN": 6.38}, "core's_part_of_a_in_HSE06_MHz": -1.3, "axial_b_MHz": {"HSE06": 1.39, "DD-PBE0": 1.44, "r²SCAN": 1.49, "PBEsol": 1.55}, "principal_values_in_HSE06_MHz": [8.27, 4.13, 4.06], "axis_of_b_in_HSE06": "-0.31 0.67 0.67"}, {"nucleus": "²⁹Si", "count": 6, "place_Å": "3.72 -4.99 -0.64", "from_the_nearest_atom_with_the_most_spin_Å": 4.66, "neighbours": "4 C at 1.88 to 1.89 Å", "spin_on_each_atom": {"HSE06": 0.004, "DD-PBE0": 0.004, "r²SCAN": 0.004, "PBEsol": 0.005}, "spin_in_its_sphere_in_HSE06": {"p": 0.002, "d": 0.001}, "isotropic_a_MHz": {"DD-PBE0": -1.68, "r²SCAN": -1.94}, "axial_b_MHz": {"HSE06": -0.44, "DD-PBE0": -0.45, "r²SCAN": -0.47, "PBEsol": -0.48}, "principal_values_in_HSE06_MHz": [-2.44, -1.17, -1.09], "axis_of_b_in_HSE06": "-0.57 0.58 -0.57"}, {"nucleus": "²⁹Si", "count": 3, "place_Å": "-5.00 -5.00 -0.64", "from_the_nearest_atom_with_the_most_spin_Å": 4.65, "neighbours": "4 C at 1.88 to 1.89 Å", "spin_on_each_atom": {"HSE06": 0.003, "DD-PBE0": 0.004, "r²SCAN": 0.004, "PBEsol": 0.004}, "spin_in_its_sphere_in_HSE06": {"p": 0.002, "d": 0.001}, "isotropic_a_MHz": {"DD-PBE0": -1.45, "r²SCAN": -1.65}, "axial_b_MHz": {"HSE06": -0.34, "DD-PBE0": -0.35, "r²SCAN": -0.36, "PBEsol": -0.37}, "principal_values_in_HSE06_MHz": [-2.02, -1.04, -0.98], "axis_of_b_in_HSE06": "0.53 0.53 0.67"}], "zero_field_splitting": {"about": "It's for H = D(Sz² − S(S+1)/3) + E(Sx² − Sy²), and has only the electrons' magnetic dipole interaction, in one spin-polarised determinant. That leaves out spin–orbit coupling, which matters beside heavier atoms, or where two spins share one atom or a diatomic. It isn't corrected for spin contamination, which can change it by tens of per cent. A D or an E under about 150 MHz can be wholly the supercell's, and where E is near D/3, D's sign means little. Unless symmetry makes it zero, a small E beside a large D is rough, and is given only as a bound. It missed its check against 8 measured centres in diamond, SiC and h-BN: HSE06's median error in D's size was 42%, with 6 too large, and PBEsol's was 23%.", "D_MHz": {"HSE06": 2001, "DD-PBE0": 1908, "r²SCAN": 2105, "PBEsol": 1796}, "size_of_E_MHz": {"HSE06": 0, "DD-PBE0": 0, "r²SCAN": 0, "PBEsol": 0}, "axis_in_HSE06": "0.58 0.58 0.58"}, "agreement_between_methods": {"about": "Each is against HSE06. The overlap is 1 − Σ|s − s′|/Σ(|s| + |s′|) over all atoms, and is 1 where their spins are the same. The counts and the mean are over the shells above that have a principal value of 5 MHz or more in HSE06, and the mean is of the changes' sizes, in the principal value whose axis lies nearest to that of HSE06's largest.", "DD-PBE0": {"overlap_of_the_atoms'_spins": 0.98, "shells_with_the_same_sign_of_a": "5 of 5", "same_strongest_shell": true, "mean_change_in_the_largest_principal_value_percent": 5}, "r²SCAN": {"overlap_of_the_atoms'_spins": 0.98, "shells_with_the_same_sign_of_a": "5 of 5", "same_strongest_shell": true, "mean_change_in_the_largest_principal_value_percent": 9}, "PBEsol": {"overlap_of_the_atoms'_spins": 0.92, "shells_with_the_same_sign_of_a": "5 of 5", "same_strongest_shell": true, "mean_change_in_the_largest_principal_value_percent": 15}}, "host_crystal": {"space_group": "F-43m", "primitive_cell_Å": ["2.1783 -2.1783 0.0000", "-2.1783 0.0000 -2.1783", "2.1783 2.1783 0.0000"], "supercell_matrix": [[-3, 0, 3], [-3, 0, -3], [-3, -6, -3]], "nearest_image_Å": 13.1}, "run_times": ["a rough start in PBEsol or PBEsol+U, an HSE06 relaxation, and the couplings in HSE06 and then in the three other methods, in VASP (215 atoms): 7,574 s on 16 vCPUs (AMD EPYC).", "a rough start in PBEsol or PBEsol+U and an HSE06 relaxation of the other state, in VASP (215 atoms): 3,649 s on 16 vCPUs (AMD EPYC)."]}